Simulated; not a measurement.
{"formula": "Ce2YbPdPt2Sn3", "space_group": "Amm2", "property": "a calculation that gave no result", "of": {"calculation": "a Mössbauer calculation", "settings": {"element": "Sn"}}, "method": {"name": "a Mössbauer calculation, for the crystal as relaxed in r²SCAN", "program": "dft"}, "notes": ["The remaining notes are on the crystal's structure and ground state.", "r²SCAN leaves the 4f electron of trivalent Ce at the Fermi level, which can make an insulator a metal. A partly filled 4f shell has several states in r²SCAN, and a calculation can end in one that is up to 0.1 eV per atom above the lowest. r²SCAN binds trivalent Yb too weakly, by about 0.6 eV for each Yb atom beyond its usual error, and divalent YbCl₂ by 0.4, in our tests against measurement. It also puts Yb's filled 4f levels too high, which narrows the gap of a compound of divalent Yb or closes it.", "r²SCAN can give a metal moments that are too large, or that the real one lacks, and can choose the wrong order."], "caution": "The crystal's structure or ground state is in some doubt; see the notes after the results.", "structure": {"cell": {"a": 4.129, "b": 13.077, "c": 7.546}, "sites": [["Ce", "4d", 0, 0.2084, 0], ["Yb", "2a", 0, 0, 0.3792], ["Pd", "2a", 0, 0, 0.7913], ["Pt", "4e", 0.5, 0.1675, 0.2888], ["Sn", "2b", 0.5, 0, 0.0476], ["Sn", "4e", 0.5, 0.1231, 0.662]], "relaxed_in": "r²SCAN", "starting_structure": "a calculated one from the Open Quantum Materials Database"}, "ground_state": {"method": "r²SCAN", "program": "dft", "energy_above_hull_meV_per_atom": 0, "magnetic_order": "antiferromagnetic", "kind_of_order_is_decided_in_this_method": false}, "notes_on_the_results": {"notes": ["The electrons settled in another state when they were calculated again.", "The remaining notes are on the crystal's structure and ground state.", "The magnetic order is undecided, since the lowest states are too close to rank with confidence.", "Spin–orbit coupling takes the ground state's density of states at the Fermi level from 1.06 to 1.55 per eV per atom. So large a change may come from a sharp peak, and is then unreliable."]}, "run_times": {"this_calculation": ["r²SCAN single point with electric field gradients, with its SCF unconverged, 3 runs (18 atoms, 480 k-points, spin-polarised): 13 to 19 min each on 16 vCPUs (AMD EPYC), summing to 46 min.", "r²SCAN single point with electric field gradients (18 atoms, 480 k-points, spin-polarised): 27 min on 32 vCPUs (AMD EPYC).", "r²SCAN single point with electric field gradients, 3 runs (18 atoms, 240 k-points, spin-polarised): 34 to 38 min each on 16 vCPUs (AMD EPYC), summing to 1.8 h.", "Together these used 56 vCPU-hours."]}}